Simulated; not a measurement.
{"formula": "BaMg3(CO3)4", "space_group": "R32", "property": "point defect", "of": {"defect": "K on Ba's site"}, "method": {"name": "DD-RSH-CAM supercell at one k-point, with the atoms held where r²SCAN left them after a search in PBEsol, and corrected for its size", "program": "VASP 6.6.1, with our DFT code for the band gap and the permittivities, and pydefect 0.10.1 for the correction", "known_error": "Four deep acceptors' levels were 0.4 to 1.2 eV deeper than measured."}, "notes": ["Charges from +1 to −1 were calculated, in a supercell of 80 atoms whose images lie 9.6 Å apart. There, at one mean-value k-point, away from Γ, VASP relaxed eight defect structures with PBEsol, and then, with r²SCAN, the best at each charge that the defect held. A relaxation stops, often at its first step in the second functional, once it is predicted to gain under 4 meV more in the first or 8 meV in the second, and that gain is counted. One that runs out of steps may have up to 50 meV left. The size correction (after Kumagai and Oba) uses a static permittivity of 8 to 20 by axis.", "Only the nearest neighbours are listed, so longer bonds may be left out.", "In our tests on nine oxides of Zn, Cd or main-group metals, DD-RSH-CAM's gap was always wider than the measured one, by 0.7 eV on average. So this gap may be too wide, and levels may lie nearer one edge or both than is given.", "The remaining notes are on the crystal's structure and ground state.", "The gap in r²SCAN is typically 20 to 30% too narrow, by our tests."], "caution": "Some of these results are doubtful; see the notes after them.", "values": {"host_band_gap_eV": 9.82, "stable_charges": null, "transition_levels": [{"charges": "0/-1", "above_valence_band_eV": null, "below_conduction_band_eV": null}]}, "structure": {"cell": {"a": 9.638, "c": 8.128}, "sites": [["Ba", "3a", 0, 0, 0], ["Mg", "9d", 0.5488, 0, 0], ["C", "3b", 0, 0, 0.5], ["C", "9e", 0.4496, 0, 0.5], ["O", "9e", 0.5854, 0, 0.5], ["O", "9e", 0.8659, 0, 0.5], ["O", "18f", 0.0121, 0.2164, 0.2007]], "relaxed_in": "r²SCAN", "starting_structure": "a calculated one from the Alexandria database"}, "ground_state": {"method": "r²SCAN", "program": "our DFT code", "energy_above_hull_meV_per_atom": 36, "magnetic_order": "none"}, "notes_on_the_results": {"notes": ["VASP then ran DD-RSH-CAM on two of the defect's structures and on the perfect cell, with the atoms held. Those are the states that were stable in r²SCAN or might become so, and the hybrid hasn't tested any other charge. The valence-band top is the perfect cell's highest level, moved by r²SCAN's step from its k-point to the true top, and the gap of 9.8 eV is DD-RSH-CAM's by our DFT code. DD-RSH-CAM's share of exact exchange falls from 100% at short range to 37% at long range, which is the inverse of the crystal's electronic permittivity, and is half way between at 0.3 Å.", "The study in r²SCAN has these doubts. A hole traps itself beside it by 1.30 eV, and in the perfect crystal by 1.21 eV, so the defect hardly binds it, and the energy and levels at a charge of 0 aren't counted. The hybrid ran only on its structures, so a level beside a charge of 0 isn't settled here either.", "As the Fermi level rises through the gap, the defect's charge seems to go from 0 to −1. (0/−1) isn't settled, and came out 1.98 eV above the valence-band top and 7.84 eV below the conduction-band bottom. No positive state was found to be stable in the gap (but no starting structure put a second hole into the first one's distortion).", "Counting from the valence-band top, the study from r²SCAN's energies, in HSE06's gap of 6.8 eV, has (0/−1) at 1.30 eV. That puts (0/−1) 5.51 eV below HSE06's conduction-band bottom. That study's energy at a charge of 0 isn't plain r²SCAN's, whose self-interaction tends to spread a carrier. The trapped hole's energy is taken from its orbital, as calculated in the same structure without that carrier. Not all of that study's levels are settled.", "At a charge of −1, it has 6 O at 2.58 Å and 6 C at 3.10 Å, where Ba had 6 O at 2.60 Å and 6 C at 3.13 Å. At a charge of 0, with one unpaired electron and 68% of the atoms' spin on one O, it has 6 O at 2.54 to 2.68 Å and 6 C at 3.04 to 3.15 Å, where Ba had 6 O at 2.60 Å and 6 C at 3.13 Å.", "At a charge of 0, DD-RSH-CAM leaves a force of 3.2 eV/Å, net of any in the perfect cell, on an atom, so that state might gain up to some tenths of an eV by relaxing. With self-interaction taken out, the study in r²SCAN traps a hole 1.30 eV from the valence-band top, at a charge of 0. Methods can differ by half an eV or more on such a carrier, even on one structure."]}, "run_times": {"this_property": ["Our DFT code, r²SCAN DFPT permittivity and Born charges with their ground state (20 atoms, 54 k-points, further k-points of its own for the field's response): 9 s on 16 vCPUs (AMD EPYC).", "Our DFT code, RPA@r²SCAN dielectric matrix at one q-point with its ground state (20 atoms, 4 k-points, 909 empty bands, 150 eV screening cutoff): 21 s on 16 vCPUs (Intel Xeon).", "Our DFT code, DD-RSH-CAM single point (20 atoms, 3×3×3 k-mesh): 39 s on 16 vCPUs (Intel Xeon).", "Our DFT code, DD-RSH-CAM's screened stand-in single point with band energies (20 atoms, 3×3×3 k-mesh, bands at 4 k-points): 30 s on 16 vCPUs (AMD EPYC).", "Our DFT code, r²SCAN single point (20 atoms, 54 k-points): 11 s on 4 vCPUs (AMD EPYC).", "Our DFT code, HSE06 single point with band energies (20 atoms, 3×3×3 k-mesh, bands at 4 k-points): 45 s on 16 vCPUs (AMD EPYC).", "Our DFT code, r²SCAN single point with band energies (20 atoms, 100 k-points, bands at 4 k-points): 13 s on 4 vCPUs (AMD EPYC).", "Our DFT code, r²SCAN DFPT Γ-point phonons, permittivity and Born charges with their ground state (20 atoms, 54 k-points, further k-points of its own for the field's response): 33 s on 16 vCPUs (AMD EPYC).", "pydefect, finite-size charge corrections, 13 runs: 2 to 4 s each on 4 vCPUs, summing to 32 s.", "Its runs, timed or not, include those on the perfect crystal, and the semilocal search for the defect's structures."]}}